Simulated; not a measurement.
{"formula": "NiF2", "space_group": "P4_2/mnm", "property": "relaxed structure and ground state", "method": {"name": "revPBE+D3", "program": "dft", "in_general": "The crystal is relaxed with density functional theory in a plane-wave PAW code, using revPBE+D3, with spin. That is revPBE, a GGA functional, with the D3(BJ) correction for dispersion forces. DFT starts from a learned potential's guess (PET-MAD or PET-OMat) where that lies near the starting structure, and from the starting structure too where the guess goes far. A few collinear magnetic orders are tried wherever a moment survives, and the relaxation keeps the starting symmetry unless such an order lowers it. All this is at 0 K, for perfectly ordered crystals, without zero-point energy, spin–orbit coupling or a Hubbard U."}, "caution": "Some of these results are doubtful; see the notes after them.", "values": {"volume_Å3_per_atom": 11.51, "density_g_per_cm3": 4.65, "formation_energy_eV_per_atom": -1.569, "band_gap_eV": 1.44, "least_direct_gap_eV": 1.49, "magnetic_order": "antiferromagnetic", "net_spin_moment_μB_per_formula_unit": 0.0, "largest_atomic_spin_moment_μB": 1.62}, "structure": {"cell": {"a": 4.713, "c": 3.108}, "sites": [["Ni", "2a", 0, 0, 0], ["F", "4f", 0.3029, 0.3029, 0]], "relaxed_in": "revPBE+D3", "starting_structure": "a measured one from the Crystallography Open Database", "before_relaxation": {"space_group": "P4_2/mnm", "cell": {"a": 4.65, "c": 3.084}, "sites": [["Ni", "2a", 0, 0, 0], ["F", "4f", 0.3036, 0.3036, 0]]}}, "measured": ["Measured at an unlisted temperature: a = 4.650 Å and c = 3.084 Å (Costa et al., Acta Crystallographica B, 1993; COD 2100985). The relaxed volume is 3.5% larger. In the measured cell, the relaxed fractional coordinates put every atom within 0.01 Å of its measured place."], "notes_on_the_results": {"notes": ["Relaxed NiF₂: space group P4_2/mnm, 6 atoms in the primitive cell, 11.51 Å³ per atom, 4.65 g/cm³", "Neighbours: Ni has 6 F (2 at 2.02 and 4 at 2.03 Å) [NiF₆ octahedron, angles 80 to 100°]. F has 3 Ni (1 at 2.02 and 2 at 2.03 Å). The shortest Ni–Ni distance is 3.11 Å.", "Formation energy: −1.569 eV per atom, from ferromagnetic fcc Ni (space group Fm-3m) and F₂ molecules.", "D3's coefficients for Ni aren't steady in this crystal. As its lengths go from 85% to 102%, their change moves D3's energy by 22 meV per atom, by the program s-dftd3. In our tests of HSE06+D3, crystals in which it moved by over 8 meV per atom typically came out 2% larger in volume than in r²SCAN+rVV10, and others 3% smaller. So this cell and its energy may be false.", "Magnetism: antiferromagnetic, with no net moment. Spins are parallel out to 3.11 Å, and opposed in all of the Ni–Ni pairs at 3.68 Å and in none at 4.71 Å. The spins form alternating (100) layers, 2.4 Å apart. The moments within atomic spheres, whose radii are about 0.4 of each atom's shortest bond and so grow with it, are Ni ±1.62, F ±0.04 μB.", "This is the lowest state found from ten collinear starts. On the structure relaxed from parallel spins, rougher runs with fewer k-points give the states these energies in meV per Ni, by the share of Ni–Ni pairs that are opposed: this order (none at 3.13 Å, all at 3.68 Å and none at 4.71 Å), −55; half at 3.13 Å, 3/4 at 3.68 Å and none at 4.71 Å, −45; all at 3.13 Å, half at 3.68 Å and half at 4.71 Å, −36; all at 3.13 Å, half at 3.68 Å and none at 4.71 Å, −35; parallel, 0. With each relaxed and with the full k-points, this state lies 56 meV per Ni below parallel spins. The list leaves out further states, from −34 up.", "Band gap (revPBE+D3): 1.44 eV, indirect, from Γ to M. The least direct gap is 1.49 eV, at M."], "on_the_method": {"caveats": ["D3's coefficients for Ni aren't steady in this crystal. As its lengths go from 85% to 102%, their change moves D3's energy by 22 meV per atom, by the program s-dftd3. In our tests of HSE06+D3, crystals in which it moved by over 8 meV per atom typically came out 2% larger in volume than in r²SCAN+rVV10, and others 3% smaller. So this cell and its energy may be false.", "D3's coefficients change steeply with this crystal's size, which may have given it a false cell, energy, modulus or magnetic order."]}}, "run_times": {"this_calculation": ["revPBE+D3 single point, 16 runs: from 1 s (6 atoms, 160 k-points, light settings) to 23 s (24 atoms, 50 k-points, spin-polarised, light settings) on 4 vCPUs, summing to 1.8 min.", "revPBE+D3 relaxation, 2 runs (6 atoms, spin-polarised): 10 s (128 k-points, 4 steps) and 17 s (300 k-points, 5 steps) on 4 vCPUs (AMD EPYC).", "revPBE+D3 single point with band energies, 2 runs (6 atoms, 512 k-points, spin-polarised): 9 s (bands at 23 k-points) and 12 s (bands at 166 k-points) on 4 vCPUs (AMD EPYC).", "s-dftd3, D3 dispersion energies at several volumes (6 atoms): 1 s on 4 vCPUs (AMD EPYC).", "Together these used 10 vCPU-minutes."]}}